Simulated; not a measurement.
{"series": "Selective deposition: each inhibitor on bare Ru(0001)", "what_changes": "the inhibitor", "about": "These values are gathered from the members' own records, and the series may have further members that aren't given here. A pair of members is compared in the methods that have both. The methods disagree on it if two put it in opposite orders, each by more than any stated margin, and it's otherwise too close to tell if one is within that margin. Signs are counted likewise. A percentage is null where the mean size is within the margin. Agreement between methods doesn't show that they're right.", "quantities": [{"quantity": "the whole molecule's adsorption energy, in eV", "methods_and_checks": ["Plane-wave PAW DFT on slabs in the DFT code. Learned potentials proposed the structures, r²SCAN+rVV10 converged them, and any other method is a single point on those. Energies have no zero-point terms. The fastest of the searched reactions is taken for each member, by transition-state theory at 250 °C and 10 Pa, so its sort can change along the series. No rate can exceed the gas's collisions with a site. A star marks what is bound to the surface, and an amorphous face is one small patch, whose sites may not be typical. A product can fall back until its by-product leaves, or until a further step uses it up, which is assumed to take a second. An H atom that splits off an arriving molecule on a metal is assumed not to return. This method's transition states missed our check against measurements: r²SCAN+rVV10 put 18 of 19, mostly of small molecules on silicon and metals, lower against the gas than experiments do, and was off by 0.38 eV on average (76% of their mean size, or 3.7 decades in a rate at 250 °C), and rev-vdW-DF2 by 0.30 eV (59%). A second check judged r²SCAN+rVV10's mean errors by pass marks that we fixed beforehand. Its measurements are mostly of small molecules, and its desorptions mostly of weakly bound ones, near 200 K. The 55 free-energy barriers to desorption from metals were 22% off, mostly too high, which passes, but is no better than guessing one value for all (rev-vdW-DF2 was 30% off, mostly too low, and misses). Without Au and Ag r²SCAN+rVV10's error is 32%, which would miss. The 31 on bare oxides and graphite were 18% off, which passes (rev-vdW-DF2 was 29% off, and misses). The 20 prefactors of desorption were 1.5 decades off, mostly too high, which only just passes, but is no better than guessing one value for all. The 16 free-energy barriers to a first reaction on metals were 26% off, mostly too low, which misses (rev-vdW-DF2 was 26% off, mostly too low, and misses). The 14 free-energy barriers to a layer's decomposition on metals were 51% off, mostly too high, which misses, and is no better than guessing one value for all (rev-vdW-DF2 was 50% off, and misses). The worst was four times too high, in a perfect layer that left its fragments no free site, and 3 more layers gave no value. The 10 chances that a precursor reacts at a collision were 4.2 decades off, too high in 8, which misses, and is no better than guessing one value for all (rev-vdW-DF2 was 4.0 decades off, too high in 8, and misses). About half of those references are our estimates from the dose that saturates a face, whereas the calculation is for its best site. The 12 chances that H₂ or CH₄ reacts at a collision with a metal were 1.6 decades off, too high in 12, which passes (rev-vdW-DF2 was 1.0 decades off, too high in 10, and passes). The 43 full layers' densities were 27% off, which misses. On metals the outcome was right for 42 of 43 molecules that react on heating, and 18 of 27 that leave whole, which misses. Another 5 of its slowest cases hadn't ended. No rate was checked for a precursor of Mo, Ru or Hf, on a native oxide, or for any precursor on a layer. These are calculated steps on ideal slabs, and no forecast of whether or where a film grows, even where the methods agree. A rule that we built on such steps called 22 of 50 published cases of selective deposition rightly (44%), where always saying “no selectivity” gets 25."], "members": [{"member": "APTES [(3-aminopropyl)triethoxysilane]", "note": "The bound molecule comes within 2.4 Å of its periodic image, so its energy includes that contact.", "r²SCAN+rVV10": -2.63, "rev-vdW-DF2": -2.12, "optB88-vdW": -2.25}, {"member": "AcOH [acetic acid]", "r²SCAN+rVV10": -1.11, "rev-vdW-DF2": -0.92, "optB88-vdW": -0.95}, {"member": "BuCCH [1-hexyne]", "r²SCAN+rVV10": -3.71, "rev-vdW-DF2": -3.35, "optB88-vdW": -3.19}, {"member": "BuCHCH₂ [1-hexene]", "r²SCAN+rVV10": -2.16, "rev-vdW-DF2": -1.77, "optB88-vdW": -1.66}, {"member": "BuCN [pentanenitrile]", "r²SCAN+rVV10": -2.47, "rev-vdW-DF2": -2.15, "optB88-vdW": -2.03}, {"member": "BuNH₂ [butylamine]", "r²SCAN+rVV10": -1.85, "rev-vdW-DF2": -1.6, "optB88-vdW": -1.65}, {"member": "BuPO₃H₂ [butylphosphonic acid]", "r²SCAN+rVV10": -1.78, "rev-vdW-DF2": -1.46, "optB88-vdW": -1.57}, {"member": "BuSH [butanethiol]", "r²SCAN+rVV10": -2.08, "rev-vdW-DF2": -1.77, "optB88-vdW": -1.71}, {"member": "CF₃COOH [trifluoroacetic acid]", "r²SCAN+rVV10": -1.41, "rev-vdW-DF2": -1.08, "optB88-vdW": -1.12}, {"member": "CF₃C₂H₄SH [3,3,3-trifluoropropanethiol]", "r²SCAN+rVV10": -1.94, "rev-vdW-DF2": -1.66, "optB88-vdW": -1.61}, {"member": "C₆H₆ [benzene]", "r²SCAN+rVV10": -2.77, "rev-vdW-DF2": -2.39, "optB88-vdW": -2.13}, {"member": "EtI [iodoethane]", "r²SCAN+rVV10": -1.62, "rev-vdW-DF2": -1.41, "optB88-vdW": -1.37}, {"member": "EtOH [ethanol]", "r²SCAN+rVV10": -1.01, "rev-vdW-DF2": -0.82, "optB88-vdW": -0.85}, {"member": "EtSH [ethanethiol]", "r²SCAN+rVV10": -1.94, "rev-vdW-DF2": -1.69, "optB88-vdW": -1.6}, {"member": "Et₂S [diethyl sulfide]", "r²SCAN+rVV10": -2.42, "rev-vdW-DF2": -2.12, "optB88-vdW": -2.05}, {"member": "Et₂S₂ [diethyl disulfide]", "r²SCAN+rVV10": -0.86, "rev-vdW-DF2": -0.65, "optB88-vdW": -0.76}, {"member": "FC₆H₄NH₂ [4-fluoroaniline]", "r²SCAN+rVV10": -3.35, "rev-vdW-DF2": -2.9, "optB88-vdW": -2.62}, {"member": "HCOOH [formic acid]", "r²SCAN+rVV10": -1.01, "rev-vdW-DF2": -0.82, "optB88-vdW": -0.84}, {"member": "Hacac [acetylacetone (enol)]", "r²SCAN+rVV10": -2.17, "rev-vdW-DF2": -1.67, "optB88-vdW": -1.52}, {"member": "HexSH [hexanethiol]", "r²SCAN+rVV10": -2.33, "rev-vdW-DF2": -1.97, "optB88-vdW": -1.95}, {"member": "Hhfac [hexafluoroacetylacetone (enol)]", "r²SCAN+rVV10": -2.82, "rev-vdW-DF2": -2.21, "optB88-vdW": -2.22}, {"member": "Hthd [2,2,6,6-tetramethyl-3,5-heptanedione (enol)]", "note": "Its cell is the wider one.", "r²SCAN+rVV10": -2.46, "rev-vdW-DF2": -1.9, "optB88-vdW": -1.85}, {"member": "IMe [1,3-dimethylimidazol-2-ylidene]", "r²SCAN+rVV10": -3.14, "rev-vdW-DF2": -2.76, "optB88-vdW": -2.58}, {"member": "IiPr [1,3-diisopropylimidazol-2-ylidene]", "note": "The bound molecule comes within 2.9 Å of its periodic image, so its energy includes that contact.", "r²SCAN+rVV10": -3.28, "rev-vdW-DF2": -2.8, "optB88-vdW": -2.68}, {"member": "MeSH [methanethiol]", "r²SCAN+rVV10": -1.8, "rev-vdW-DF2": -1.57, "optB88-vdW": -1.47}, {"member": "MeSO₃H [methanesulfonic acid]", "note": "The search for poses also met a reacted state (MeSO₃H → CH₃SO₂* + HO*) at about -3.3 eV in r²SCAN+rVV10, below the bound molecule and every product on the surface that is given. No path to it is given, so the molecule may be held more firmly than these values and rates suggest.", "r²SCAN+rVV10": -1.14, "rev-vdW-DF2": -0.86, "optB88-vdW": -0.89}, {"member": "NMe₃ [trimethylamine]", "r²SCAN+rVV10": -1.54, "rev-vdW-DF2": -1.28, "optB88-vdW": -1.32}, {"member": "OctPO₃H₂ [octylphosphonic acid]", "note": "Its cell is the wider one. The bound molecule comes within 2.5 Å of its periodic image, so its energy includes that contact.", "r²SCAN+rVV10": -2.33, "rev-vdW-DF2": -1.88, "optB88-vdW": -2.06}, {"member": "OctSH [1-octanethiol]", "note": "Its cell is the wider one. The bound molecule comes within 2.2 Å of its periodic image, so its energy includes that contact.", "r²SCAN+rVV10": -2.66, "rev-vdW-DF2": -2.24, "optB88-vdW": -2.25}, {"member": "PhCOOH [benzoic acid]", "r²SCAN+rVV10": -3.45, "rev-vdW-DF2": -2.87, "optB88-vdW": -2.57}, {"member": "PhNMe₂ [N,N-dimethylaniline]", "r²SCAN+rVV10": -3.63, "rev-vdW-DF2": -3.11, "optB88-vdW": -2.86}, {"member": "PhPO₃H₂ [phenylphosphonic acid]", "r²SCAN+rVV10": -3.85, "rev-vdW-DF2": -3.3, "optB88-vdW": -3.03}, {"member": "PhSH [benzenethiol]", "r²SCAN+rVV10": -3.65, "rev-vdW-DF2": -3.16, "optB88-vdW": -2.77}, {"member": "Si(nBu)(OH)₃ [butyltrihydroxysilane]", "r²SCAN+rVV10": -1.7, "rev-vdW-DF2": -1.33, "optB88-vdW": -1.43}, {"member": "Si(nPr)(OMe)₃ [trimethoxy(propyl)silane]", "r²SCAN+rVV10": -1.86, "rev-vdW-DF2": -1.43, "optB88-vdW": -1.58}, {"member": "Si(nPr)Cl₃ [trichloro(propyl)silane]", "r²SCAN+rVV10": -1.11, "rev-vdW-DF2": -0.83, "optB88-vdW": -0.91}, {"member": "SiH₃(nBu) [butylsilane]", "note": "No bound state of the whole molecule was found."}, {"member": "SiMe₂(C₂H₄CF₃)(NMe₂) [(dimethylamino)dimethyl(3,3,3-trifluoropropyl)silane]", "r²SCAN+rVV10": -1.64, "rev-vdW-DF2": -1.23, "optB88-vdW": -1.36}, {"member": "SiMe₂(NMe₂)₂ [bis(dimethylamino)dimethylsilane]", "r²SCAN+rVV10": -2.08, "rev-vdW-DF2": -1.63, "optB88-vdW": -1.66}, {"member": "SiMe₂(nBu)(NMe₂) [butyl(dimethylamino)dimethylsilane]", "note": "The bound molecule comes within 2.3 Å of its periodic image, so its energy includes that contact.", "r²SCAN+rVV10": -1.82, "rev-vdW-DF2": -1.41, "optB88-vdW": -1.52}, {"member": "SiMe₂(nOct)(NMe₂) [(dimethylamino)dimethyl(octyl)silane]", "note": "Its cell is the wider one. The bound molecule comes within 2.7 Å of its periodic image, so its energy includes that contact.", "r²SCAN+rVV10": -2.42, "rev-vdW-DF2": -1.87, "optB88-vdW": -2.05}, {"member": "SiMe₂(tBu)(NMe₂) [(tert-butyl)(dimethylamino)dimethylsilane]", "r²SCAN+rVV10": -1.36, "rev-vdW-DF2": -0.98, "optB88-vdW": -1.03}, {"member": "SiMe₂Cl₂ [dichlorodimethylsilane]", "r²SCAN+rVV10": -0.9, "rev-vdW-DF2": -0.67, "optB88-vdW": -0.73}, {"member": "SiMe₃(NEt₂) [(diethylamino)trimethylsilane]", "r²SCAN+rVV10": -1.35, "rev-vdW-DF2": -0.97, "optB88-vdW": -1.05}, {"member": "SiMe₃(NHSiMe₃) [hexamethyldisilazane]", "r²SCAN+rVV10": -1.06, "rev-vdW-DF2": -0.76, "optB88-vdW": -0.88}, {"member": "SiMe₃(NMe₂) [(dimethylamino)trimethylsilane]", "r²SCAN+rVV10": -1.45, "rev-vdW-DF2": -1.1, "optB88-vdW": -1.15}, {"member": "SiMe₃(OMe) [methoxytrimethylsilane]", "r²SCAN+rVV10": -1.04, "rev-vdW-DF2": -0.74, "optB88-vdW": -0.81}, {"member": "SiMe₃Cl [chlorotrimethylsilane]", "r²SCAN+rVV10": -0.87, "rev-vdW-DF2": -0.68, "optB88-vdW": -0.76}, {"member": "acetone", "r²SCAN+rVV10": -1.29, "rev-vdW-DF2": -1.06, "optB88-vdW": -1.05}, {"member": "aniline", "r²SCAN+rVV10": -3.48, "rev-vdW-DF2": -3.03, "optB88-vdW": -2.75}, {"member": "benzaldehyde", "r²SCAN+rVV10": -3.85, "rev-vdW-DF2": -3.34, "optB88-vdW": -3.06}, {"member": "benzotriazole", "r²SCAN+rVV10": -3.14, "rev-vdW-DF2": -2.73, "optB88-vdW": -2.46}, {"member": "butanal", "r²SCAN+rVV10": -1.67, "rev-vdW-DF2": -1.35, "optB88-vdW": -1.28}, {"member": "ethanedithiol [1,2-ethanedithiol]", "r²SCAN+rVV10": -2.97, "rev-vdW-DF2": -2.58, "optB88-vdW": -2.36}, {"member": "hexyne [3-hexyne]", "r²SCAN+rVV10": -3.57, "rev-vdW-DF2": -3.21, "optB88-vdW": -3.04}, {"member": "iPrOH [isopropanol]", "r²SCAN+rVV10": -1.09, "rev-vdW-DF2": -0.89, "optB88-vdW": -0.94}, {"member": "imidazole", "r²SCAN+rVV10": -2.03, "rev-vdW-DF2": -1.7, "optB88-vdW": -1.55}, {"member": "nPrCOOH [butanoic acid]", "r²SCAN+rVV10": -1.27, "rev-vdW-DF2": -1.04, "optB88-vdW": -1.12}, {"member": "phenol", "r²SCAN+rVV10": -2.93, "rev-vdW-DF2": -2.48, "optB88-vdW": -2.23}, {"member": "pyridine", "r²SCAN+rVV10": -2.79, "rev-vdW-DF2": -2.39, "optB88-vdW": -2.14}, {"member": "tBuCOOH [pivalic acid]", "r²SCAN+rVV10": -1.27, "rev-vdW-DF2": -1.05, "optB88-vdW": -1.12}, {"member": "thiophene", "r²SCAN+rVV10": -2.95, "rev-vdW-DF2": -2.62, "optB88-vdW": -2.44}, {"member": "toluidine [p-toluidine]", "r²SCAN+rVV10": -3.61, "rev-vdW-DF2": -3.14, "optB88-vdW": -2.86}, {"member": "triazole [1,2,4-triazole]", "r²SCAN+rVV10": -1.63, "rev-vdW-DF2": -1.29, "optB88-vdW": -1.17}]}, {"quantity": "the energy of the fastest reaction's top, from the reactants, in eV", "methods_and_checks": ["Plane-wave PAW DFT on slabs in the DFT code. Learned potentials proposed the structures, r²SCAN+rVV10 converged them, and any other method is a single point on those. Energies have no zero-point terms. The fastest of the searched reactions is taken for each member, by transition-state theory at 250 °C and 10 Pa, so its sort can change along the series. No rate can exceed the gas's collisions with a site. A star marks what is bound to the surface, and an amorphous face is one small patch, whose sites may not be typical. A product can fall back until its by-product leaves, or until a further step uses it up, which is assumed to take a second. An H atom that splits off an arriving molecule on a metal is assumed not to return. This method's transition states missed our check against measurements: r²SCAN+rVV10 put 18 of 19, mostly of small molecules on silicon and metals, lower against the gas than experiments do, and was off by 0.38 eV on average (76% of their mean size, or 3.7 decades in a rate at 250 °C), and rev-vdW-DF2 by 0.30 eV (59%). A second check judged r²SCAN+rVV10's mean errors by pass marks that we fixed beforehand. Its measurements are mostly of small molecules, and its desorptions mostly of weakly bound ones, near 200 K. The 55 free-energy barriers to desorption from metals were 22% off, mostly too high, which passes, but is no better than guessing one value for all (rev-vdW-DF2 was 30% off, mostly too low, and misses). Without Au and Ag r²SCAN+rVV10's error is 32%, which would miss. The 31 on bare oxides and graphite were 18% off, which passes (rev-vdW-DF2 was 29% off, and misses). The 20 prefactors of desorption were 1.5 decades off, mostly too high, which only just passes, but is no better than guessing one value for all. The 16 free-energy barriers to a first reaction on metals were 26% off, mostly too low, which misses (rev-vdW-DF2 was 26% off, mostly too low, and misses). The 14 free-energy barriers to a layer's decomposition on metals were 51% off, mostly too high, which misses, and is no better than guessing one value for all (rev-vdW-DF2 was 50% off, and misses). The worst was four times too high, in a perfect layer that left its fragments no free site, and 3 more layers gave no value. The 10 chances that a precursor reacts at a collision were 4.2 decades off, too high in 8, which misses, and is no better than guessing one value for all (rev-vdW-DF2 was 4.0 decades off, too high in 8, and misses). About half of those references are our estimates from the dose that saturates a face, whereas the calculation is for its best site. The 12 chances that H₂ or CH₄ reacts at a collision with a metal were 1.6 decades off, too high in 12, which passes (rev-vdW-DF2 was 1.0 decades off, too high in 10, and passes). The 43 full layers' densities were 27% off, which misses. On metals the outcome was right for 42 of 43 molecules that react on heating, and 18 of 27 that leave whole, which misses. Another 5 of its slowest cases hadn't ended. No rate was checked for a precursor of Mo, Ru or Hf, on a native oxide, or for any precursor on a layer. These are calculated steps on ideal slabs, and no forecast of whether or where a film grows, even where the methods agree. A rule that we built on such steps called 22 of 50 published cases of selective deposition rightly (44%), where always saying “no selectivity” gets 25."], "members": [{"member": "APTES [(3-aminopropyl)triethoxysilane]", "note": "APTES → C₉H₂₂NO₃Si* + H*, by C–H scission. The bound molecule comes within 2.4 Å of its periodic image, so its energy includes that contact.", "r²SCAN+rVV10": -2.24, "rev-vdW-DF2": -1.68, "optB88-vdW": -1.68}, {"member": "AcOH [acetic acid]", "note": "AcOH → OAc* + H*, by O–H scission.", "r²SCAN+rVV10": -0.72, "rev-vdW-DF2": -0.51, "optB88-vdW": -0.51}, {"member": "BuCCH [1-hexyne]", "note": "BuCCH → C₆H₉* + H*, by C–H scission.", "r²SCAN+rVV10": -3.09, "rev-vdW-DF2": -2.69, "optB88-vdW": -2.5}, {"member": "BuCHCH₂ [1-hexene]", "note": "BuCHCH₂ → C₆H₁₁* + H*, by C–H scission.", "r²SCAN+rVV10": -1.9, "rev-vdW-DF2": -1.5, "optB88-vdW": -1.33}, {"member": "BuCN [pentanenitrile]", "note": "BuCN → C₅H₈N* + H*, by C–H scission.", "r²SCAN+rVV10": -1.73, "rev-vdW-DF2": -1.41, "optB88-vdW": -1.18}, {"member": "BuNH₂ [butylamine]", "note": "BuNH₂ → C₄H₁₀N* + H*, by C–H scission.", "r²SCAN+rVV10": -1.25, "rev-vdW-DF2": -1.01, "optB88-vdW": -0.93}, {"member": "BuPO₃H₂ [butylphosphonic acid]", "note": "BuPO₃H₂ → O₂P(OH)Bu* + H*, by O–H scission.", "r²SCAN+rVV10": -1.52, "rev-vdW-DF2": -1.16, "optB88-vdW": -1.22}, {"member": "BuSH [butanethiol]", "note": "BuSH → SBu* + H*, by S–H scission.", "r²SCAN+rVV10": -1.96, "rev-vdW-DF2": -1.64, "optB88-vdW": -1.57}, {"member": "CF₃COOH [trifluoroacetic acid]", "note": "CF₃COOH → O₂CCF₃* + H*.", "r²SCAN+rVV10": -0.74, "rev-vdW-DF2": -0.56, "optB88-vdW": -0.59}, {"member": "CF₃C₂H₄SH [3,3,3-trifluoropropanethiol]", "note": "CF₃C₂H₄SH → C₃H₄F₃S* + H*, by S–H scission. A path with no barrier was found."}, {"member": "C₆H₆ [benzene]", "note": "C₆H₆ → C₆H₅* + H*, by C–H scission.", "r²SCAN+rVV10": -1.9, "rev-vdW-DF2": -1.54, "optB88-vdW": -1.22}, {"member": "EtI [iodoethane]", "note": "EtI → C₂H₄* + I* + H*, in which further bonds part too. Another proposed path, which might be lower, came to nothing in DFT. Bonds other than its own changed too, and the energies include that.", "r²SCAN+rVV10": -1.48, "rev-vdW-DF2": -1.29, "optB88-vdW": -1.24}, {"member": "EtOH [ethanol]", "note": "EtOH → C₂H₅O* + H*, by C–H scission.", "r²SCAN+rVV10": -0.45, "rev-vdW-DF2": -0.23, "optB88-vdW": -0.15}, {"member": "EtSH [ethanethiol]", "note": "EtSH → SEt* + H*, by S–H scission.", "r²SCAN+rVV10": -1.76, "rev-vdW-DF2": -1.5, "optB88-vdW": -1.38}, {"member": "Et₂S [diethyl sulfide]", "note": "Et₂S → C₄H₉S* + H*, by C–H scission.", "r²SCAN+rVV10": -1.91, "rev-vdW-DF2": -1.6, "optB88-vdW": -1.43}, {"member": "Et₂S₂ [diethyl disulfide]", "note": "Et₂S₂ → C₂H₅S* + C₂H₅S*. A path with no barrier was found."}, {"member": "FC₆H₄NH₂ [4-fluoroaniline]", "note": "FC₆H₄NH₂ → C₆H₅FN* + H*, by C–H scission.", "r²SCAN+rVV10": -2.44, "rev-vdW-DF2": -2.02, "optB88-vdW": -1.68}, {"member": "HCOOH [formic acid]", "note": "HCOOH → O₂CH* + H*, by O–H scission.", "r²SCAN+rVV10": -0.67, "rev-vdW-DF2": -0.5, "optB88-vdW": -0.5}, {"member": "Hacac [acetylacetone (enol)]", "note": "Hacac → C₅H₇O₂* + H*, by C–H scission.", "r²SCAN+rVV10": -2.13, "rev-vdW-DF2": -1.64, "optB88-vdW": -1.47}, {"member": "HexSH [hexanethiol]", "note": "HexSH → C₆H₁₃S* + H*. A path with no barrier was found."}, {"member": "Hhfac [hexafluoroacetylacetone (enol)]", "note": "Hhfac → C₅HF₆O₂* + H*, by C–H scission.", "r²SCAN+rVV10": -2.05, "rev-vdW-DF2": -1.52, "optB88-vdW": -1.46}, {"member": "Hthd [2,2,6,6-tetramethyl-3,5-heptanedione (enol)]", "note": "Hthd → C₁₁H₁₉O₂* + H*, by C–H scission. Its cell is the wider one.", "r²SCAN+rVV10": -1.95, "rev-vdW-DF2": -1.43, "optB88-vdW": -1.3}, {"member": "IMe [1,3-dimethylimidazol-2-ylidene]", "note": "IMe → C₅H₇N₂* + H*, by C–H scission.", "r²SCAN+rVV10": -2.39, "rev-vdW-DF2": -2.08, "optB88-vdW": -1.97}, {"member": "IiPr [1,3-diisopropylimidazol-2-ylidene]", "note": "IiPr → C₉H₁₅N₂* + H*, by C–H scission. The bound molecule comes within 2.9 Å of its periodic image, so its energy includes that contact.", "r²SCAN+rVV10": -2.63, "rev-vdW-DF2": -2.17, "optB88-vdW": -1.94}, {"member": "MeSH [methanethiol]", "note": "MeSH → SMe* + H*, by S–H scission.", "r²SCAN+rVV10": -1.63, "rev-vdW-DF2": -1.39, "optB88-vdW": -1.25}, {"member": "MeSO₃H [methanesulfonic acid]", "note": "MeSO₃H → O₃SMe* + H*, by O–H scission. The search for poses also met a reacted state (MeSO₃H → CH₃SO₂* + HO*) at about -3.3 eV in r²SCAN+rVV10, below the bound molecule and every product on the surface that is given. No path to it is given, so the molecule may be held more firmly than these values and rates suggest.", "r²SCAN+rVV10": -1.07, "rev-vdW-DF2": -0.78, "optB88-vdW": -0.79}, {"member": "NMe₃ [trimethylamine]", "note": "NMe₃ → C₃H₈N* + H*, by C–H scission.", "r²SCAN+rVV10": -0.87, "rev-vdW-DF2": -0.64, "optB88-vdW": -0.57}, {"member": "OctPO₃H₂ [octylphosphonic acid]", "note": "OctPO₃H₂ → C₈H₁₈O₃P* + H*, by O–H scission. Its cell is the wider one. The bound molecule comes within 2.5 Å of its periodic image, so its energy includes that contact.", "r²SCAN+rVV10": -2.04, "rev-vdW-DF2": -1.55, "optB88-vdW": -1.7}, {"member": "OctSH [1-octanethiol]", "note": "OctSH → C₈H₁₇S* + H*, by S–H scission. A path with no barrier was found. Its cell is the wider one. The bound molecule comes within 2.2 Å of its periodic image, so its energy includes that contact."}, {"member": "PhCOOH [benzoic acid]", "note": "PhCOOH → C₇H₅O₂* + H*, by O–H scission.", "r²SCAN+rVV10": -2.94, "rev-vdW-DF2": -2.41, "optB88-vdW": -2.07}, {"member": "PhNMe₂ [N,N-dimethylaniline]", "note": "PhNMe₂ → C₈H₁₀N* + H*, by C–H scission.", "r²SCAN+rVV10": -2.87, "rev-vdW-DF2": -2.39, "optB88-vdW": -2.04}, {"member": "PhPO₃H₂ [phenylphosphonic acid]", "note": "PhPO₃H₂ → C₆H₆O₃P* + H*, by O–H scission.", "r²SCAN+rVV10": -3.63, "rev-vdW-DF2": -3.07, "optB88-vdW": -2.75}, {"member": "PhSH [benzenethiol]", "note": "PhSH → SPh* + H*, by S–H scission. Its saddle is very loose, or another motion's.", "r²SCAN+rVV10": -3.39, "rev-vdW-DF2": -3.0, "optB88-vdW": -2.71}, {"member": "Si(nBu)(OH)₃ [butyltrihydroxysilane]", "note": "Si(nBu)(OH)₃ → C₄H₁₁O₃Si* + H*, by O–H scission.", "r²SCAN+rVV10": -1.22, "rev-vdW-DF2": -0.86, "optB88-vdW": -0.9}, {"member": "Si(nPr)(OMe)₃ [trimethoxy(propyl)silane]", "note": "Si(nPr)(OMe)₃ → C₆H₁₅O₃Si* + H*, by C–H scission.", "r²SCAN+rVV10": -1.41, "rev-vdW-DF2": -0.93, "optB88-vdW": -0.93}, {"member": "Si(nPr)Cl₃ [trichloro(propyl)silane]", "note": "Si(nPr)Cl₃ → SiC₃H₇Cl* + Cl* + Cl*, in which further bonds part too. Bonds other than its own changed too, and the energies include that.", "r²SCAN+rVV10": -0.73, "rev-vdW-DF2": -0.45, "optB88-vdW": -0.46}, {"member": "SiH₃(nBu) [butylsilane]", "note": "SiH₃(nBu) → SiH₂(nBu)* + H*. A path with no barrier was found."}, {"member": "SiMe₂(C₂H₄CF₃)(NMe₂) [(dimethylamino)dimethyl(3,3,3-trifluoropropyl)silane]", "note": "SiMe₂(C₂H₄CF₃)(NMe₂) → C₇H₁₅F₃NSi* + H*, by C–H scission.", "r²SCAN+rVV10": -1.33, "rev-vdW-DF2": -0.89, "optB88-vdW": -0.89}, {"member": "SiMe₂(NMe₂)₂ [bis(dimethylamino)dimethylsilane]", "note": "SiMe₂(NMe₂)₂ → C₆H₁₇N₂Si* + H*, by C–H scission.", "r²SCAN+rVV10": -1.84, "rev-vdW-DF2": -1.37, "optB88-vdW": -1.27}, {"member": "SiMe₂(nBu)(NMe₂) [butyl(dimethylamino)dimethylsilane]", "note": "SiMe₂(nBu)(NMe₂) → C₈H₂₀NSi* + H*, by C–H scission. The bound molecule comes within 2.3 Å of its periodic image, so its energy includes that contact.", "r²SCAN+rVV10": -1.54, "rev-vdW-DF2": -1.09, "optB88-vdW": -1.07}, {"member": "SiMe₂(nOct)(NMe₂) [(dimethylamino)dimethyl(octyl)silane]", "note": "SiMe₂(nOct)(NMe₂) → C₁₂H₂₈NSi* + H*, by C–H scission. Its cell is the wider one. The bound molecule comes within 2.7 Å of its periodic image, so its energy includes that contact.", "r²SCAN+rVV10": -2.12, "rev-vdW-DF2": -1.55, "optB88-vdW": -1.59}, {"member": "SiMe₂(tBu)(NMe₂) [(tert-butyl)(dimethylamino)dimethylsilane]", "note": "SiMe₂(tBu)(NMe₂) → C₈H₂₀NSi* + H*, by C–H scission.", "r²SCAN+rVV10": -1.03, "rev-vdW-DF2": -0.62, "optB88-vdW": -0.57}, {"member": "SiMe₂Cl₂ [dichlorodimethylsilane]", "note": "SiMe₂Cl₂ → C₂H₅Cl₂Si* + H*, by C–H scission.", "r²SCAN+rVV10": -0.46, "rev-vdW-DF2": -0.17, "optB88-vdW": -0.09}, {"member": "SiMe₃(NEt₂) [(diethylamino)trimethylsilane]", "note": "SiMe₃(NEt₂) → C₇H₁₈NSi* + H*, by C–H scission.", "r²SCAN+rVV10": -1.0, "rev-vdW-DF2": -0.56, "optB88-vdW": -0.49}, {"member": "SiMe₃(NHSiMe₃) [hexamethyldisilazane]", "note": "SiMe₃(NHSiMe₃) → C₆H₁₈NSi₂* + H*, by C–H scission.", "r²SCAN+rVV10": -0.76, "rev-vdW-DF2": -0.34, "optB88-vdW": -0.25}, {"member": "SiMe₃(NMe₂) [(dimethylamino)trimethylsilane]", "note": "SiMe₃(NMe₂) → C₅H₁₄NSi* + H*, by C–H scission.", "r²SCAN+rVV10": -1.16, "rev-vdW-DF2": -0.77, "optB88-vdW": -0.69}, {"member": "SiMe₃(OMe) [methoxytrimethylsilane]", "note": "SiMe₃(OMe) → C₄H₁₁OSi* + H*, by C–H scission.", "r²SCAN+rVV10": -0.67, "rev-vdW-DF2": -0.34, "optB88-vdW": -0.3}, {"member": "SiMe₃Cl [chlorotrimethylsilane]", "note": "SiMe₃Cl → C₃H₈ClSi* + H*, by C–H scission.", "r²SCAN+rVV10": -0.32, "rev-vdW-DF2": -0.08, "optB88-vdW": -0.04}, {"member": "acetone", "note": "acetone → C₃H₅O* + H*, by C–H scission.", "r²SCAN+rVV10": -0.98, "optB88-vdW": -0.54}, {"member": "aniline", "note": "aniline → NHPh* + H*, by N–H scission.", "r²SCAN+rVV10": -2.53, "rev-vdW-DF2": -2.12, "optB88-vdW": -1.8}, {"member": "benzaldehyde", "note": "benzaldehyde → C₇H₅O* + H*, by C–H scission.", "r²SCAN+rVV10": -3.41, "rev-vdW-DF2": -2.88, "optB88-vdW": -2.53}, {"member": "benzotriazole", "note": "benzotriazole → C₆H₅N₃*, with its ring open.", "r²SCAN+rVV10": -2.93, "rev-vdW-DF2": -2.57, "optB88-vdW": -2.34}, {"member": "butanal", "note": "butanal → C₄H₇O* + H*, by C–H scission.", "r²SCAN+rVV10": -1.56, "rev-vdW-DF2": -1.21, "optB88-vdW": -1.06}, {"member": "ethanedithiol [1,2-ethanedithiol]", "note": "ethanedithiol → C₂H₅S₂* + H*, by S–H scission. A path with no barrier was found."}, {"member": "hexyne [3-hexyne]", "note": "hexyne → C₆H₉* + H*, by C–H scission.", "r²SCAN+rVV10": -3.21, "rev-vdW-DF2": -2.86, "optB88-vdW": -2.62}, {"member": "iPrOH [isopropanol]", "note": "iPrOH → OiPr* + H*, by O–H scission.", "r²SCAN+rVV10": -0.34, "rev-vdW-DF2": -0.19, "optB88-vdW": -0.18}, {"member": "imidazole", "note": "imidazole → C₃H₃N₂* + H*, by C–H scission. Another proposed path, which might be lower, came to nothing in DFT.", "r²SCAN+rVV10": -1.61, "rev-vdW-DF2": -1.31, "optB88-vdW": -1.16}, {"member": "nPrCOOH [butanoic acid]", "note": "nPrCOOH → C₄H₇O₂* + H*, by C–H scission.", "r²SCAN+rVV10": -1.03, "optB88-vdW": -0.57}, {"member": "phenol", "note": "phenol → OPh* + H*, by O–H scission.", "r²SCAN+rVV10": -2.51, "rev-vdW-DF2": -2.12, "optB88-vdW": -1.84}, {"member": "pyridine", "note": "pyridine → C₅H₄N* + H*, by C–H scission.", "r²SCAN+rVV10": -2.09, "rev-vdW-DF2": -1.71, "optB88-vdW": -1.41}, {"member": "tBuCOOH [pivalic acid]", "note": "tBuCOOH → O₂CtBu* + H*, by O–H scission.", "r²SCAN+rVV10": -0.9, "optB88-vdW": -0.7}, {"member": "thiophene", "note": "thiophene → C₄H₄S*, with its ring open.", "r²SCAN+rVV10": -2.72, "rev-vdW-DF2": -2.42, "optB88-vdW": -2.19}, {"member": "toluidine [p-toluidine]", "note": "toluidine → C₇H₈N* + H*, by C–H scission.", "r²SCAN+rVV10": -2.76, "rev-vdW-DF2": -2.35, "optB88-vdW": -2.0}, {"member": "triazole [1,2,4-triazole]", "note": "triazole → C₂H₂N₃* + H*, by C–H scission.", "r²SCAN+rVV10": -1.24, "rev-vdW-DF2": -1.04, "optB88-vdW": -1.02}]}, {"quantity": "the fastest reaction's barrier from the bound molecule, in eV", "methods_and_checks": ["Plane-wave PAW DFT on slabs in the DFT code. Learned potentials proposed the structures, r²SCAN+rVV10 converged them, and any other method is a single point on those. Energies have no zero-point terms. The fastest of the searched reactions is taken for each member, by transition-state theory at 250 °C and 10 Pa, so its sort can change along the series. No rate can exceed the gas's collisions with a site. A star marks what is bound to the surface, and an amorphous face is one small patch, whose sites may not be typical. A product can fall back until its by-product leaves, or until a further step uses it up, which is assumed to take a second. An H atom that splits off an arriving molecule on a metal is assumed not to return. This method's transition states missed our check against measurements: r²SCAN+rVV10 put 18 of 19, mostly of small molecules on silicon and metals, lower against the gas than experiments do, and was off by 0.38 eV on average (76% of their mean size, or 3.7 decades in a rate at 250 °C), and rev-vdW-DF2 by 0.30 eV (59%). A second check judged r²SCAN+rVV10's mean errors by pass marks that we fixed beforehand. Its measurements are mostly of small molecules, and its desorptions mostly of weakly bound ones, near 200 K. The 55 free-energy barriers to desorption from metals were 22% off, mostly too high, which passes, but is no better than guessing one value for all (rev-vdW-DF2 was 30% off, mostly too low, and misses). Without Au and Ag r²SCAN+rVV10's error is 32%, which would miss. The 31 on bare oxides and graphite were 18% off, which passes (rev-vdW-DF2 was 29% off, and misses). The 20 prefactors of desorption were 1.5 decades off, mostly too high, which only just passes, but is no better than guessing one value for all. The 16 free-energy barriers to a first reaction on metals were 26% off, mostly too low, which misses (rev-vdW-DF2 was 26% off, mostly too low, and misses). The 14 free-energy barriers to a layer's decomposition on metals were 51% off, mostly too high, which misses, and is no better than guessing one value for all (rev-vdW-DF2 was 50% off, and misses). The worst was four times too high, in a perfect layer that left its fragments no free site, and 3 more layers gave no value. The 10 chances that a precursor reacts at a collision were 4.2 decades off, too high in 8, which misses, and is no better than guessing one value for all (rev-vdW-DF2 was 4.0 decades off, too high in 8, and misses). About half of those references are our estimates from the dose that saturates a face, whereas the calculation is for its best site. The 12 chances that H₂ or CH₄ reacts at a collision with a metal were 1.6 decades off, too high in 12, which passes (rev-vdW-DF2 was 1.0 decades off, too high in 10, and passes). The 43 full layers' densities were 27% off, which misses. On metals the outcome was right for 42 of 43 molecules that react on heating, and 18 of 27 that leave whole, which misses. Another 5 of its slowest cases hadn't ended. No rate was checked for a precursor of Mo, Ru or Hf, on a native oxide, or for any precursor on a layer. These are calculated steps on ideal slabs, and no forecast of whether or where a film grows, even where the methods agree. A rule that we built on such steps called 22 of 50 published cases of selective deposition rightly (44%), where always saying “no selectivity” gets 25."], "members": [{"member": "APTES [(3-aminopropyl)triethoxysilane]", "note": "APTES → C₉H₂₂NO₃Si* + H*, by C–H scission. The bound molecule comes within 2.4 Å of its periodic image, so its energy includes that contact.", "r²SCAN+rVV10": 0.39, "rev-vdW-DF2": 0.44, "optB88-vdW": 0.57}, {"member": "AcOH [acetic acid]", "note": "AcOH → OAc* + H*, by O–H scission.", "r²SCAN+rVV10": 0.39, "rev-vdW-DF2": 0.41, "optB88-vdW": 0.44}, {"member": "BuCCH [1-hexyne]", "note": "BuCCH → C₆H₉* + H*, by C–H scission.", "r²SCAN+rVV10": 0.62, "optB88-vdW": 0.69}, {"member": "BuCHCH₂ [1-hexene]", "note": "BuCHCH₂ → C₆H₁₁* + H*, by C–H scission.", "r²SCAN+rVV10": 0.26, "rev-vdW-DF2": 0.26, "optB88-vdW": 0.32}, {"member": "BuCN [pentanenitrile]", "note": "BuCN → C₅H₈N* + H*, by C–H scission.", "r²SCAN+rVV10": 0.75, "rev-vdW-DF2": 0.74, "optB88-vdW": 0.85}, {"member": "BuNH₂ [butylamine]", "note": "BuNH₂ → C₄H₁₀N* + H*, by C–H scission.", "r²SCAN+rVV10": 0.59, "rev-vdW-DF2": 0.6, "optB88-vdW": 0.72}, {"member": "BuPO₃H₂ [butylphosphonic acid]", "note": "BuPO₃H₂ → O₂P(OH)Bu* + H*, by O–H scission.", "r²SCAN+rVV10": 0.26, "rev-vdW-DF2": 0.29, "optB88-vdW": 0.35}, {"member": "BuSH [butanethiol]", "note": "BuSH → SBu* + H*, by S–H scission.", "r²SCAN+rVV10": 0.12, "rev-vdW-DF2": 0.13, "optB88-vdW": 0.14}, {"member": "CF₃COOH [trifluoroacetic acid]", "note": "CF₃COOH → O₂CCF₃* + H*.", "rev-vdW-DF2": 0.51, "optB88-vdW": 0.53}, {"member": "C₆H₆ [benzene]", "note": "C₆H₆ → C₆H₅* + H*, by C–H scission.", "r²SCAN+rVV10": 0.87, "rev-vdW-DF2": 0.85, "optB88-vdW": 0.91}, {"member": "EtI [iodoethane]", "note": "EtI → C₂H₄* + I* + H*, in which further bonds part too. Another proposed path, which might be lower, came to nothing in DFT. Bonds other than its own changed too, and the energies include that.", "r²SCAN+rVV10": 0.14, "rev-vdW-DF2": 0.12, "optB88-vdW": 0.13}, {"member": "EtOH [ethanol]", "note": "EtOH → C₂H₅O* + H*, by C–H scission.", "r²SCAN+rVV10": 0.56, "rev-vdW-DF2": 0.59, "optB88-vdW": 0.7}, {"member": "EtSH [ethanethiol]", "note": "EtSH → SEt* + H*, by S–H scission.", "r²SCAN+rVV10": 0.18, "rev-vdW-DF2": 0.19, "optB88-vdW": 0.22}, {"member": "Et₂S [diethyl sulfide]", "note": "Et₂S → C₄H₉S* + H*, by C–H scission.", "r²SCAN+rVV10": 0.51, "rev-vdW-DF2": 0.52, "optB88-vdW": 0.63}, {"member": "FC₆H₄NH₂ [4-fluoroaniline]", "note": "FC₆H₄NH₂ → C₆H₅FN* + H*, by C–H scission.", "r²SCAN+rVV10": 0.91, "rev-vdW-DF2": 0.88, "optB88-vdW": 0.94}, {"member": "HCOOH [formic acid]", "note": "HCOOH → O₂CH* + H*, by O–H scission.", "r²SCAN+rVV10": 0.33, "rev-vdW-DF2": 0.33, "optB88-vdW": 0.34}, {"member": "Hacac [acetylacetone (enol)]", "note": "Hacac → C₅H₇O₂* + H*, by C–H scission.", "r²SCAN+rVV10": 0.03, "rev-vdW-DF2": 0.03, "optB88-vdW": 0.06}, {"member": "Hhfac [hexafluoroacetylacetone (enol)]", "note": "Hhfac → C₅HF₆O₂* + H*, by C–H scission.", "r²SCAN+rVV10": 0.77, "rev-vdW-DF2": 0.69, "optB88-vdW": 0.76}, {"member": "Hthd [2,2,6,6-tetramethyl-3,5-heptanedione (enol)]", "note": "Hthd → C₁₁H₁₉O₂* + H*, by C–H scission. Its cell is the wider one.", "r²SCAN+rVV10": 0.51, "rev-vdW-DF2": 0.46, "optB88-vdW": 0.55}, {"member": "IMe [1,3-dimethylimidazol-2-ylidene]", "note": "IMe → C₅H₇N₂* + H*, by C–H scission.", "r²SCAN+rVV10": 0.74, "rev-vdW-DF2": 0.68, "optB88-vdW": 0.62}, {"member": "IiPr [1,3-diisopropylimidazol-2-ylidene]", "note": "IiPr → C₉H₁₅N₂* + H*, by C–H scission. The bound molecule comes within 2.9 Å of its periodic image, so its energy includes that contact.", "r²SCAN+rVV10": 0.65, "rev-vdW-DF2": 0.63, "optB88-vdW": 0.74}, {"member": "MeSH [methanethiol]", "note": "MeSH → SMe* + H*, by S–H scission.", "r²SCAN+rVV10": 0.17, "rev-vdW-DF2": 0.18, "optB88-vdW": 0.22}, {"member": "MeSO₃H [methanesulfonic acid]", "note": "MeSO₃H → O₃SMe* + H*, by O–H scission. The search for poses also met a reacted state (MeSO₃H → CH₃SO₂* + HO*) at about -3.3 eV in r²SCAN+rVV10, below the bound molecule and every product on the surface that is given. No path to it is given, so the molecule may be held more firmly than these values and rates suggest.", "r²SCAN+rVV10": 0.07, "rev-vdW-DF2": 0.08, "optB88-vdW": 0.1}, {"member": "NMe₃ [trimethylamine]", "note": "NMe₃ → C₃H₈N* + H*, by C–H scission.", "r²SCAN+rVV10": 0.67, "rev-vdW-DF2": 0.64, "optB88-vdW": 0.76}, {"member": "OctPO₃H₂ [octylphosphonic acid]", "note": "OctPO₃H₂ → C₈H₁₈O₃P* + H*, by O–H scission. Its cell is the wider one. The bound molecule comes within 2.5 Å of its periodic image, so its energy includes that contact.", "r²SCAN+rVV10": 0.29, "rev-vdW-DF2": 0.32, "optB88-vdW": 0.36}, {"member": "PhCOOH [benzoic acid]", "note": "PhCOOH → C₇H₅O₂* + H*, by O–H scission.", "r²SCAN+rVV10": 0.51, "rev-vdW-DF2": 0.46, "optB88-vdW": 0.51}, {"member": "PhNMe₂ [N,N-dimethylaniline]", "note": "PhNMe₂ → C₈H₁₀N* + H*, by C–H scission.", "r²SCAN+rVV10": 0.75, "rev-vdW-DF2": 0.73, "optB88-vdW": 0.82}, {"member": "PhPO₃H₂ [phenylphosphonic acid]", "note": "PhPO₃H₂ → C₆H₆O₃P* + H*, by O–H scission.", "r²SCAN+rVV10": 0.22, "rev-vdW-DF2": 0.23, "optB88-vdW": 0.29}, {"member": "PhSH [benzenethiol]", "note": "PhSH → SPh* + H*, by S–H scission. Its saddle is very loose, or another motion's.", "r²SCAN+rVV10": 0.26, "rev-vdW-DF2": 0.16, "optB88-vdW": 0.06}, {"member": "Si(nBu)(OH)₃ [butyltrihydroxysilane]", "note": "Si(nBu)(OH)₃ → C₄H₁₁O₃Si* + H*, by O–H scission.", "r²SCAN+rVV10": 0.48, "rev-vdW-DF2": 0.47, "optB88-vdW": 0.53}, {"member": "Si(nPr)(OMe)₃ [trimethoxy(propyl)silane]", "note": "Si(nPr)(OMe)₃ → C₆H₁₅O₃Si* + H*, by C–H scission.", "r²SCAN+rVV10": 0.45, "rev-vdW-DF2": 0.5, "optB88-vdW": 0.65}, {"member": "Si(nPr)Cl₃ [trichloro(propyl)silane]", "note": "Si(nPr)Cl₃ → SiC₃H₇Cl* + Cl* + Cl*, in which further bonds part too. Bonds other than its own changed too, and the energies include that.", "r²SCAN+rVV10": 0.38, "rev-vdW-DF2": 0.38, "optB88-vdW": 0.45}, {"member": "SiMe₂(C₂H₄CF₃)(NMe₂) [(dimethylamino)dimethyl(3,3,3-trifluoropropyl)silane]", "note": "SiMe₂(C₂H₄CF₃)(NMe₂) → C₇H₁₅F₃NSi* + H*, by C–H scission.", "r²SCAN+rVV10": 0.31, "rev-vdW-DF2": 0.34, "optB88-vdW": 0.46}, {"member": "SiMe₂(NMe₂)₂ [bis(dimethylamino)dimethylsilane]", "note": "SiMe₂(NMe₂)₂ → C₆H₁₇N₂Si* + H*, by C–H scission.", "r²SCAN+rVV10": 0.23, "rev-vdW-DF2": 0.26, "optB88-vdW": 0.39}, {"member": "SiMe₂(nBu)(NMe₂) [butyl(dimethylamino)dimethylsilane]", "note": "SiMe₂(nBu)(NMe₂) → C₈H₂₀NSi* + H*, by C–H scission. The bound molecule comes within 2.3 Å of its periodic image, so its energy includes that contact.", "r²SCAN+rVV10": 0.28, "rev-vdW-DF2": 0.32, "optB88-vdW": 0.45}, {"member": "SiMe₂(nOct)(NMe₂) [(dimethylamino)dimethyl(octyl)silane]", "note": "SiMe₂(nOct)(NMe₂) → C₁₂H₂₈NSi* + H*, by C–H scission. Its cell is the wider one. The bound molecule comes within 2.7 Å of its periodic image, so its energy includes that contact.", "r²SCAN+rVV10": 0.3, "rev-vdW-DF2": 0.32, "optB88-vdW": 0.46}, {"member": "SiMe₂(tBu)(NMe₂) [(tert-butyl)(dimethylamino)dimethylsilane]", "note": "SiMe₂(tBu)(NMe₂) → C₈H₂₀NSi* + H*, by C–H scission.", "r²SCAN+rVV10": 0.33, "rev-vdW-DF2": 0.36, "optB88-vdW": 0.47}, {"member": "SiMe₂Cl₂ [dichlorodimethylsilane]", "note": "SiMe₂Cl₂ → C₂H₅Cl₂Si* + H*, by C–H scission.", "r²SCAN+rVV10": 0.44, "rev-vdW-DF2": 0.51, "optB88-vdW": 0.64}, {"member": "SiMe₃(NEt₂) [(diethylamino)trimethylsilane]", "note": "SiMe₃(NEt₂) → C₇H₁₈NSi* + H*, by C–H scission.", "r²SCAN+rVV10": 0.35, "rev-vdW-DF2": 0.41, "optB88-vdW": 0.56}, {"member": "SiMe₃(NHSiMe₃) [hexamethyldisilazane]", "note": "SiMe₃(NHSiMe₃) → C₆H₁₈NSi₂* + H*, by C–H scission.", "r²SCAN+rVV10": 0.3, "rev-vdW-DF2": 0.42, "optB88-vdW": 0.63}, {"member": "SiMe₃(NMe₂) [(dimethylamino)trimethylsilane]", "note": "SiMe₃(NMe₂) → C₅H₁₄NSi* + H*, by C–H scission.", "r²SCAN+rVV10": 0.3, "rev-vdW-DF2": 0.34, "optB88-vdW": 0.47}, {"member": "SiMe₃(OMe) [methoxytrimethylsilane]", "note": "SiMe₃(OMe) → C₄H₁₁OSi* + H*, by C–H scission.", "r²SCAN+rVV10": 0.38, "rev-vdW-DF2": 0.4, "optB88-vdW": 0.51}, {"member": "SiMe₃Cl [chlorotrimethylsilane]", "note": "SiMe₃Cl → C₃H₈ClSi* + H*, by C–H scission.", "r²SCAN+rVV10": 0.55, "rev-vdW-DF2": 0.6, "optB88-vdW": 0.72}, {"member": "acetone", "note": "acetone → C₃H₅O* + H*, by C–H scission.", "r²SCAN+rVV10": 0.31, "rev-vdW-DF2": 0.4, "optB88-vdW": 0.51}, {"member": "aniline", "note": "aniline → NHPh* + H*, by N–H scission.", "r²SCAN+rVV10": 0.95, "rev-vdW-DF2": 0.91, "optB88-vdW": 0.94}, {"member": "benzaldehyde", "note": "benzaldehyde → C₇H₅O* + H*, by C–H scission.", "r²SCAN+rVV10": 0.44, "rev-vdW-DF2": 0.46, "optB88-vdW": 0.54}, {"member": "benzotriazole", "note": "benzotriazole → C₆H₅N₃*, with its ring open.", "r²SCAN+rVV10": 0.22, "rev-vdW-DF2": 0.16, "optB88-vdW": 0.12}, {"member": "butanal", "note": "butanal → C₄H₇O* + H*, by C–H scission.", "r²SCAN+rVV10": 0.11, "rev-vdW-DF2": 0.15, "optB88-vdW": 0.22}, {"member": "hexyne [3-hexyne]", "note": "hexyne → C₆H₉* + H*, by C–H scission.", "r²SCAN+rVV10": 0.36, "rev-vdW-DF2": 0.35, "optB88-vdW": 0.42}, {"member": "iPrOH [isopropanol]", "note": "iPrOH → OiPr* + H*, by O–H scission.", "r²SCAN+rVV10": 0.75, "rev-vdW-DF2": 0.7, "optB88-vdW": 0.76}, {"member": "imidazole", "note": "imidazole → C₃H₃N₂* + H*, by C–H scission. Another proposed path, which might be lower, came to nothing in DFT.", "r²SCAN+rVV10": 0.43, "rev-vdW-DF2": 0.39, "optB88-vdW": 0.39}, {"member": "nPrCOOH [butanoic acid]", "note": "nPrCOOH → C₄H₇O₂* + H*, by C–H scission.", "r²SCAN+rVV10": 0.24, "rev-vdW-DF2": 0.38, "optB88-vdW": 0.54}, {"member": "phenol", "note": "phenol → OPh* + H*, by O–H scission.", "r²SCAN+rVV10": 0.41, "rev-vdW-DF2": 0.37, "optB88-vdW": 0.39}, {"member": "pyridine", "note": "pyridine → C₅H₄N* + H*, by C–H scission.", "r²SCAN+rVV10": 0.7, "rev-vdW-DF2": 0.68, "optB88-vdW": 0.73}, {"member": "tBuCOOH [pivalic acid]", "note": "tBuCOOH → O₂CtBu* + H*, by O–H scission.", "r²SCAN+rVV10": 0.37, "rev-vdW-DF2": 0.39, "optB88-vdW": 0.42}, {"member": "thiophene", "note": "thiophene → C₄H₄S*, with its ring open.", "r²SCAN+rVV10": 0.24, "rev-vdW-DF2": 0.21, "optB88-vdW": 0.25}, {"member": "toluidine [p-toluidine]", "note": "toluidine → C₇H₈N* + H*, by C–H scission.", "r²SCAN+rVV10": 0.85, "rev-vdW-DF2": 0.79, "optB88-vdW": 0.86}, {"member": "triazole [1,2,4-triazole]", "note": "triazole → C₂H₂N₃* + H*, by C–H scission.", "r²SCAN+rVV10": 0.38, "rev-vdW-DF2": 0.25, "optB88-vdW": 0.15}]}, {"quantity": "the fastest reaction's effective free-energy barrier G at 250 °C and 10 Pa, in eV, such that its rate for a site is (kT/h) exp(−G/kT)", "methods_and_checks": ["Plane-wave PAW DFT on slabs in the DFT code. Learned potentials proposed the structures, r²SCAN+rVV10 converged them, and any other method is a single point on those. Energies have no zero-point terms. The fastest of the searched reactions is taken for each member, by transition-state theory at 250 °C and 10 Pa, so its sort can change along the series. No rate can exceed the gas's collisions with a site. A star marks what is bound to the surface, and an amorphous face is one small patch, whose sites may not be typical. A product can fall back until its by-product leaves, or until a further step uses it up, which is assumed to take a second. An H atom that splits off an arriving molecule on a metal is assumed not to return. This method's transition states missed our check against measurements: r²SCAN+rVV10 put 18 of 19, mostly of small molecules on silicon and metals, lower against the gas than experiments do, and was off by 0.38 eV on average (76% of their mean size, or 3.7 decades in a rate at 250 °C), and rev-vdW-DF2 by 0.30 eV (59%). A second check judged r²SCAN+rVV10's mean errors by pass marks that we fixed beforehand. Its measurements are mostly of small molecules, and its desorptions mostly of weakly bound ones, near 200 K. The 55 free-energy barriers to desorption from metals were 22% off, mostly too high, which passes, but is no better than guessing one value for all (rev-vdW-DF2 was 30% off, mostly too low, and misses). Without Au and Ag r²SCAN+rVV10's error is 32%, which would miss. The 31 on bare oxides and graphite were 18% off, which passes (rev-vdW-DF2 was 29% off, and misses). The 20 prefactors of desorption were 1.5 decades off, mostly too high, which only just passes, but is no better than guessing one value for all. The 16 free-energy barriers to a first reaction on metals were 26% off, mostly too low, which misses (rev-vdW-DF2 was 26% off, mostly too low, and misses). The 14 free-energy barriers to a layer's decomposition on metals were 51% off, mostly too high, which misses, and is no better than guessing one value for all (rev-vdW-DF2 was 50% off, and misses). The worst was four times too high, in a perfect layer that left its fragments no free site, and 3 more layers gave no value. The 10 chances that a precursor reacts at a collision were 4.2 decades off, too high in 8, which misses, and is no better than guessing one value for all (rev-vdW-DF2 was 4.0 decades off, too high in 8, and misses). About half of those references are our estimates from the dose that saturates a face, whereas the calculation is for its best site. The 12 chances that H₂ or CH₄ reacts at a collision with a metal were 1.6 decades off, too high in 12, which passes (rev-vdW-DF2 was 1.0 decades off, too high in 10, and passes). The 43 full layers' densities were 27% off, which misses. On metals the outcome was right for 42 of 43 molecules that react on heating, and 18 of 27 that leave whole, which misses. Another 5 of its slowest cases hadn't ended. No rate was checked for a precursor of Mo, Ru or Hf, on a native oxide, or for any precursor on a layer. These are calculated steps on ideal slabs, and no forecast of whether or where a film grows, even where the methods agree. A rule that we built on such steps called 22 of 50 published cases of selective deposition rightly (44%), where always saying “no selectivity” gets 25."], "members": [{"member": "APTES [(3-aminopropyl)triethoxysilane]", "note": "APTES → C₉H₂₂NO₃Si* + H*, by C–H scission. In r²SCAN+rVV10 that rate is 10^4.2 s⁻¹. Even unreacted, the molecule stays bound for over a second. The bound molecule comes within 2.4 Å of its periodic image, so its energy includes that contact.", "r²SCAN+rVV10": 0.92, "rev-vdW-DF2": 0.92, "optB88-vdW": 0.92}, {"member": "AcOH [acetic acid]", "note": "AcOH → OAc* + H*, by O–H scission. In r²SCAN+rVV10 that rate is 10^4.5 s⁻¹.", "r²SCAN+rVV10": 0.89, "rev-vdW-DF2": 0.89, "optB88-vdW": 0.89}, {"member": "BuCCH [1-hexyne]", "note": "BuCCH → C₆H₉* + H*, by C–H scission. In r²SCAN+rVV10 that rate is 10^4.4 s⁻¹. By r²SCAN+rVV10 at 250 °C its H could return within a second, so its rate holds only if that H is carried off. Even unreacted, the molecule stays bound for over a second.", "r²SCAN+rVV10": 0.9, "rev-vdW-DF2": 0.9, "optB88-vdW": 0.9}, {"member": "BuCHCH₂ [1-hexene]", "note": "BuCHCH₂ → C₆H₁₁* + H*, by C–H scission. In r²SCAN+rVV10 that rate is 10^4.4 s⁻¹. Even unreacted, the molecule stays bound for over a second.", "r²SCAN+rVV10": 0.9, "rev-vdW-DF2": 0.9, "optB88-vdW": 0.9}, {"member": "BuCN [pentanenitrile]", "note": "BuCN → C₅H₈N* + H*, by C–H scission. In r²SCAN+rVV10 that rate is 10^4.4 s⁻¹. By r²SCAN+rVV10 at 250 °C its H could return within a second, so its rate holds only if that H is carried off. Even unreacted, the molecule stays bound for over a second.", "r²SCAN+rVV10": 0.9, "rev-vdW-DF2": 0.9, "optB88-vdW": 0.9}, {"member": "BuNH₂ [butylamine]", "note": "BuNH₂ → C₄H₁₀N* + H*, by C–H scission. In r²SCAN+rVV10 that rate is 10^4.4 s⁻¹. By r²SCAN+rVV10 at 250 °C its H could return within a second, so its rate holds only if that H is carried off.", "r²SCAN+rVV10": 0.89, "rev-vdW-DF2": 0.89, "optB88-vdW": 0.89}, {"member": "BuPO₃H₂ [butylphosphonic acid]", "note": "BuPO₃H₂ → O₂P(OH)Bu* + H*, by O–H scission. In r²SCAN+rVV10 that rate is 10^4.3 s⁻¹.", "r²SCAN+rVV10": 0.91, "rev-vdW-DF2": 0.91, "optB88-vdW": 0.91}, {"member": "BuSH [butanethiol]", "note": "BuSH → SBu* + H*, by S–H scission. In r²SCAN+rVV10 that rate is 10^4.4 s⁻¹. Even unreacted, the molecule stays bound for over a second.", "r²SCAN+rVV10": 0.9, "rev-vdW-DF2": 0.9, "optB88-vdW": 0.9}, {"member": "CF₃COOH [trifluoroacetic acid]", "note": "CF₃COOH → O₂CCF₃* + H*. In r²SCAN+rVV10 that rate is 10^4.3 s⁻¹.", "r²SCAN+rVV10": 0.9, "rev-vdW-DF2": 0.9, "optB88-vdW": 0.9}, {"member": "CF₃C₂H₄SH [3,3,3-trifluoropropanethiol]", "note": "CF₃C₂H₄SH → C₃H₄F₃S* + H*, by S–H scission. A path with no barrier was found. In r²SCAN+rVV10 that rate is 10^4.3 s⁻¹.", "r²SCAN+rVV10": 0.91, "rev-vdW-DF2": 0.91, "optB88-vdW": 0.91}, {"member": "C₆H₆ [benzene]", "note": "C₆H₆ → C₆H₅* + H*, by C–H scission. In r²SCAN+rVV10 that rate is 10^4.4 s⁻¹. By r²SCAN+rVV10 at 250 °C its H could return within a second, so its rate holds only if that H is carried off. Even unreacted, the molecule stays bound for over a second.", "r²SCAN+rVV10": 0.9, "rev-vdW-DF2": 0.9, "optB88-vdW": 0.9}, {"member": "EtI [iodoethane]", "note": "EtI → C₂H₄* + I* + H*, in which further bonds part too. Another proposed path, which might be lower, came to nothing in DFT. Bonds other than its own changed too, and the energies include that. In r²SCAN+rVV10 that rate is 10^4.3 s⁻¹.", "r²SCAN+rVV10": 0.91, "rev-vdW-DF2": 0.91, "optB88-vdW": 0.91}, {"member": "EtOH [ethanol]", "note": "EtOH → C₂H₅O* + H*, by C–H scission. In r²SCAN+rVV10 that rate is 10^4.4 s⁻¹. By r²SCAN+rVV10 at 250 °C its H could return within a second, so its rate holds only if that H is carried off.", "r²SCAN+rVV10": 0.9, "rev-vdW-DF2": 1.07, "optB88-vdW": 1.14}, {"member": "EtSH [ethanethiol]", "note": "EtSH → SEt* + H*, by S–H scission. In r²SCAN+rVV10 that rate is 10^4.5 s⁻¹. Even unreacted, the molecule stays bound for over a second.", "r²SCAN+rVV10": 0.89, "rev-vdW-DF2": 0.89, "optB88-vdW": 0.89}, {"member": "Et₂S [diethyl sulfide]", "note": "Et₂S → C₄H₉S* + H*, by C–H scission. In r²SCAN+rVV10 that rate is 10^4.4 s⁻¹. Even unreacted, the molecule stays bound for over a second.", "r²SCAN+rVV10": 0.9, "rev-vdW-DF2": 0.9, "optB88-vdW": 0.9}, {"member": "Et₂S₂ [diethyl disulfide]", "note": "Et₂S₂ → C₂H₅S* + C₂H₅S*. A path with no barrier was found. In r²SCAN+rVV10 that rate is 10^4.3 s⁻¹.", "r²SCAN+rVV10": 0.91, "rev-vdW-DF2": 0.91, "optB88-vdW": 0.91}, {"member": "FC₆H₄NH₂ [4-fluoroaniline]", "note": "FC₆H₄NH₂ → C₆H₅FN* + H*, by C–H scission. In r²SCAN+rVV10 that rate is 10^4.3 s⁻¹. By r²SCAN+rVV10 at 250 °C its H could return within a second, so its rate holds only if that H is carried off. Even unreacted, the molecule stays bound for over a second.", "r²SCAN+rVV10": 0.9, "rev-vdW-DF2": 0.9, "optB88-vdW": 0.91}, {"member": "HCOOH [formic acid]", "note": "HCOOH → O₂CH* + H*, by O–H scission. In r²SCAN+rVV10 that rate is 10^4.5 s⁻¹.", "r²SCAN+rVV10": 0.88, "rev-vdW-DF2": 0.88, "optB88-vdW": 0.88}, {"member": "Hacac [acetylacetone (enol)]", "note": "Hacac → C₅H₇O₂* + H*, by C–H scission. In r²SCAN+rVV10 that rate is 10^4.4 s⁻¹. Even unreacted, the molecule stays bound for over a second.", "r²SCAN+rVV10": 0.9, "rev-vdW-DF2": 0.9, "optB88-vdW": 0.9}, {"member": "HexSH [hexanethiol]", "note": "HexSH → C₆H₁₃S* + H*. A path with no barrier was found. In r²SCAN+rVV10 that rate is 10^4.3 s⁻¹. Even unreacted, the molecule stays bound for over a second.", "r²SCAN+rVV10": 0.9, "rev-vdW-DF2": 0.9, "optB88-vdW": 0.9}, {"member": "Hhfac [hexafluoroacetylacetone (enol)]", "note": "Hhfac → C₅HF₆O₂* + H*, by C–H scission. In r²SCAN+rVV10 that rate is 10^4.2 s⁻¹. By r²SCAN+rVV10 at 250 °C its H could return within a second, so its rate holds only if that H is carried off. Even unreacted, the molecule stays bound for over a second.", "r²SCAN+rVV10": 0.92, "rev-vdW-DF2": 0.92, "optB88-vdW": 0.92}, {"member": "Hthd [2,2,6,6-tetramethyl-3,5-heptanedione (enol)]", "note": "Hthd → C₁₁H₁₉O₂* + H*, by C–H scission. In r²SCAN+rVV10 that rate is 10^4.2 s⁻¹. By r²SCAN+rVV10 at 250 °C its H could return within a second, so its rate holds only if that H is carried off. Even unreacted, the molecule stays bound for over a second. Its cell is the wider one.", "r²SCAN+rVV10": 0.91, "rev-vdW-DF2": 0.91, "optB88-vdW": 0.91}, {"member": "IMe [1,3-dimethylimidazol-2-ylidene]", "note": "IMe → C₅H₇N₂* + H*, by C–H scission. In r²SCAN+rVV10 that rate is 10^4.4 s⁻¹. By r²SCAN+rVV10 at 250 °C its H could return within a second, so its rate holds only if that H is carried off. Even unreacted, the molecule stays bound for over a second.", "r²SCAN+rVV10": 0.9, "rev-vdW-DF2": 0.9, "optB88-vdW": 0.9}, {"member": "IiPr [1,3-diisopropylimidazol-2-ylidene]", "note": "IiPr → C₉H₁₅N₂* + H*, by C–H scission. In r²SCAN+rVV10 that rate is 10^4.3 s⁻¹. By r²SCAN+rVV10 at 250 °C its H could return within a second, so its rate holds only if that H is carried off. Even unreacted, the molecule stays bound for over a second. The bound molecule comes within 2.9 Å of its periodic image, so its energy includes that contact.", "r²SCAN+rVV10": 0.91, "rev-vdW-DF2": 0.91, "optB88-vdW": 0.91}, {"member": "MeSH [methanethiol]", "note": "MeSH → SMe* + H*, by S–H scission. In r²SCAN+rVV10 that rate is 10^4.5 s⁻¹.", "r²SCAN+rVV10": 0.88, "rev-vdW-DF2": 0.88, "optB88-vdW": 0.88}, {"member": "MeSO₃H [methanesulfonic acid]", "note": "MeSO₃H → O₃SMe* + H*, by O–H scission. In r²SCAN+rVV10 that rate is 10^4.4 s⁻¹. The search for poses also met a reacted state (MeSO₃H → CH₃SO₂* + HO*) at about -3.3 eV in r²SCAN+rVV10, below the bound molecule and every product on the surface that is given. No path to it is given, so the molecule may be held more firmly than these values and rates suggest.", "r²SCAN+rVV10": 0.9, "rev-vdW-DF2": 0.9, "optB88-vdW": 0.9}, {"member": "NMe₃ [trimethylamine]", "note": "NMe₃ → C₃H₈N* + H*, by C–H scission. In r²SCAN+rVV10 that rate is 10^4.5 s⁻¹.", "r²SCAN+rVV10": 0.89, "rev-vdW-DF2": 0.89, "optB88-vdW": 0.89}, {"member": "OctPO₃H₂ [octylphosphonic acid]", "note": "OctPO₃H₂ → C₈H₁₈O₃P* + H*, by O–H scission. In r²SCAN+rVV10 that rate is 10^4.2 s⁻¹. Even unreacted, the molecule stays bound for over a second. Its cell is the wider one. The bound molecule comes within 2.5 Å of its periodic image, so its energy includes that contact.", "r²SCAN+rVV10": 0.92, "rev-vdW-DF2": 0.92, "optB88-vdW": 0.92}, {"member": "OctSH [1-octanethiol]", "note": "OctSH → C₈H₁₇S* + H*, by S–H scission. A path with no barrier was found. In r²SCAN+rVV10 that rate is 10^4.3 s⁻¹. Even unreacted, the molecule stays bound for over a second. Its cell is the wider one. The bound molecule comes within 2.2 Å of its periodic image, so its energy includes that contact.", "r²SCAN+rVV10": 0.91, "rev-vdW-DF2": 0.91, "optB88-vdW": 0.91}, {"member": "PhCOOH [benzoic acid]", "note": "PhCOOH → C₇H₅O₂* + H*, by O–H scission. In r²SCAN+rVV10 that rate is 10^4.3 s⁻¹. Even unreacted, the molecule stays bound for over a second.", "r²SCAN+rVV10": 0.91, "rev-vdW-DF2": 0.91, "optB88-vdW": 0.91}, {"member": "PhNMe₂ [N,N-dimethylaniline]", "note": "PhNMe₂ → C₈H₁₀N* + H*, by C–H scission. In r²SCAN+rVV10 that rate is 10^4.3 s⁻¹. By r²SCAN+rVV10 at 250 °C its H could return within a second, so its rate holds only if that H is carried off. Even unreacted, the molecule stays bound for over a second.", "r²SCAN+rVV10": 0.9, "rev-vdW-DF2": 0.9, "optB88-vdW": 0.91}, {"member": "PhPO₃H₂ [phenylphosphonic acid]", "note": "PhPO₃H₂ → C₆H₆O₃P* + H*, by O–H scission. In r²SCAN+rVV10 that rate is 10^4.3 s⁻¹. Even unreacted, the molecule stays bound for over a second.", "r²SCAN+rVV10": 0.91, "rev-vdW-DF2": 0.91, "optB88-vdW": 0.91}, {"member": "PhSH [benzenethiol]", "note": "PhSH → SPh* + H*, by S–H scission. Its saddle is very loose, or another motion's. In r²SCAN+rVV10 that rate is 10^4.3 s⁻¹. Even unreacted, the molecule stays bound for over a second.", "r²SCAN+rVV10": 0.9, "rev-vdW-DF2": 0.9, "optB88-vdW": 0.9}, {"member": "Si(nBu)(OH)₃ [butyltrihydroxysilane]", "note": "Si(nBu)(OH)₃ → C₄H₁₁O₃Si* + H*, by O–H scission. In r²SCAN+rVV10 that rate is 10^4.3 s⁻¹.", "r²SCAN+rVV10": 0.91, "rev-vdW-DF2": 0.91, "optB88-vdW": 0.91}, {"member": "Si(nPr)(OMe)₃ [trimethoxy(propyl)silane]", "note": "Si(nPr)(OMe)₃ → C₆H₁₅O₃Si* + H*, by C–H scission. In r²SCAN+rVV10 that rate is 10^4.3 s⁻¹.", "r²SCAN+rVV10": 0.91, "rev-vdW-DF2": 0.93, "optB88-vdW": 0.93}, {"member": "Si(nPr)Cl₃ [trichloro(propyl)silane]", "note": "Si(nPr)Cl₃ → SiC₃H₇Cl* + Cl* + Cl*, in which further bonds part too. Bonds other than its own changed too, and the energies include that. In r²SCAN+rVV10 that rate is 10^4.2 s⁻¹.", "r²SCAN+rVV10": 0.92, "rev-vdW-DF2": 1.05, "optB88-vdW": 1.05}, {"member": "SiH₃(nBu) [butylsilane]", "note": "SiH₃(nBu) → SiH₂(nBu)* + H*. A path with no barrier was found. In r²SCAN+rVV10 that rate is 10^4.4 s⁻¹.", "r²SCAN+rVV10": 0.9, "rev-vdW-DF2": 0.9, "optB88-vdW": 0.9}, {"member": "SiMe₂(C₂H₄CF₃)(NMe₂) [(dimethylamino)dimethyl(3,3,3-trifluoropropyl)silane]", "note": "SiMe₂(C₂H₄CF₃)(NMe₂) → C₇H₁₅F₃NSi* + H*, by C–H scission. In r²SCAN+rVV10 that rate is 10^4.2 s⁻¹.", "r²SCAN+rVV10": 0.92, "rev-vdW-DF2": 0.92, "optB88-vdW": 0.92}, {"member": "SiMe₂(NMe₂)₂ [bis(dimethylamino)dimethylsilane]", "note": "SiMe₂(NMe₂)₂ → C₆H₁₇N₂Si* + H*, by C–H scission. In r²SCAN+rVV10 that rate is 10^4.3 s⁻¹.", "r²SCAN+rVV10": 0.91, "rev-vdW-DF2": 0.91, "optB88-vdW": 0.91}, {"member": "SiMe₂(nBu)(NMe₂) [butyl(dimethylamino)dimethylsilane]", "note": "SiMe₂(nBu)(NMe₂) → C₈H₂₀NSi* + H*, by C–H scission. In r²SCAN+rVV10 that rate is 10^4.3 s⁻¹. The bound molecule comes within 2.3 Å of its periodic image, so its energy includes that contact.", "r²SCAN+rVV10": 0.91, "rev-vdW-DF2": 0.91, "optB88-vdW": 0.91}, {"member": "SiMe₂(nOct)(NMe₂) [(dimethylamino)dimethyl(octyl)silane]", "note": "SiMe₂(nOct)(NMe₂) → C₁₂H₂₈NSi* + H*, by C–H scission. In r²SCAN+rVV10 that rate is 10^4.2 s⁻¹. Even unreacted, the molecule stays bound for over a second. Its cell is the wider one. The bound molecule comes within 2.7 Å of its periodic image, so its energy includes that contact.", "r²SCAN+rVV10": 0.92, "rev-vdW-DF2": 0.92, "optB88-vdW": 0.92}, {"member": "SiMe₂(tBu)(NMe₂) [(tert-butyl)(dimethylamino)dimethylsilane]", "note": "SiMe₂(tBu)(NMe₂) → C₈H₂₀NSi* + H*, by C–H scission. In r²SCAN+rVV10 that rate is 10^4.3 s⁻¹.", "r²SCAN+rVV10": 0.91, "rev-vdW-DF2": 0.98, "optB88-vdW": 1.03}, {"member": "SiMe₂Cl₂ [dichlorodimethylsilane]", "note": "SiMe₂Cl₂ → C₂H₅Cl₂Si* + H*, by C–H scission. In r²SCAN+rVV10 that rate is 10^4.2 s⁻¹. By r²SCAN+rVV10 at 250 °C its H could return within a second, so its rate holds only if that H is carried off.", "r²SCAN+rVV10": 0.92, "rev-vdW-DF2": 1.15, "optB88-vdW": 1.23}, {"member": "SiMe₃(NEt₂) [(diethylamino)trimethylsilane]", "note": "SiMe₃(NEt₂) → C₇H₁₈NSi* + H*, by C–H scission. In r²SCAN+rVV10 that rate is 10^4.3 s⁻¹.", "r²SCAN+rVV10": 0.91, "rev-vdW-DF2": 0.98, "optB88-vdW": 1.04}, {"member": "SiMe₃(NHSiMe₃) [hexamethyldisilazane]", "note": "SiMe₃(NHSiMe₃) → C₆H₁₈NSi₂* + H*, by C–H scission. In r²SCAN+rVV10 that rate is 10^4.2 s⁻¹.", "r²SCAN+rVV10": 0.91, "rev-vdW-DF2": 1.18, "optB88-vdW": 1.26}, {"member": "SiMe₃(NMe₂) [(dimethylamino)trimethylsilane]", "note": "SiMe₃(NMe₂) → C₅H₁₄NSi* + H*, by C–H scission. In r²SCAN+rVV10 that rate is 10^4.3 s⁻¹.", "r²SCAN+rVV10": 0.9, "rev-vdW-DF2": 0.91, "optB88-vdW": 0.91}, {"member": "SiMe₃(OMe) [methoxytrimethylsilane]", "note": "SiMe₃(OMe) → C₄H₁₁OSi* + H*, by C–H scission. In r²SCAN+rVV10 that rate is 10^4.3 s⁻¹.", "r²SCAN+rVV10": 0.9, "rev-vdW-DF2": 1.07, "optB88-vdW": 1.11}, {"member": "SiMe₃Cl [chlorotrimethylsilane]", "note": "SiMe₃Cl → C₃H₈ClSi* + H*, by C–H scission. In r²SCAN+rVV10 that rate is 10^4.1 s⁻¹. By r²SCAN+rVV10 at 250 °C its H could return within a second, so its rate holds only if that H is carried off.", "r²SCAN+rVV10": 0.93, "rev-vdW-DF2": 1.13, "optB88-vdW": 1.17}, {"member": "acetone", "note": "acetone → C₃H₅O* + H*, by C–H scission. In r²SCAN+rVV10 that rate is 10^4.5 s⁻¹.", "r²SCAN+rVV10": 0.89, "rev-vdW-DF2": 0.89, "optB88-vdW": 0.91}, {"member": "aniline", "note": "aniline → NHPh* + H*, by N–H scission. In r²SCAN+rVV10 that rate is 10^4.4 s⁻¹. By r²SCAN+rVV10 at 250 °C its H could return within a second, so its rate holds only if that H is carried off. Even unreacted, the molecule stays bound for over a second.", "r²SCAN+rVV10": 0.9, "rev-vdW-DF2": 0.9, "optB88-vdW": 0.9}, {"member": "benzaldehyde", "note": "benzaldehyde → C₇H₅O* + H*, by C–H scission. In r²SCAN+rVV10 that rate is 10^4.3 s⁻¹. By r²SCAN+rVV10 at 250 °C its H could return within a second, so its rate holds only if that H is carried off. Even unreacted, the molecule stays bound for over a second.", "r²SCAN+rVV10": 0.9, "rev-vdW-DF2": 0.9, "optB88-vdW": 0.9}, {"member": "benzotriazole", "note": "benzotriazole → C₆H₅N₃*, with its ring open. In r²SCAN+rVV10 that rate is 10^4.3 s⁻¹. Even unreacted, the molecule stays bound for over a second.", "r²SCAN+rVV10": 0.9, "rev-vdW-DF2": 0.9, "optB88-vdW": 0.9}, {"member": "butanal", "note": "butanal → C₄H₇O* + H*, by C–H scission. In r²SCAN+rVV10 that rate is 10^4.4 s⁻¹.", "r²SCAN+rVV10": 0.89, "rev-vdW-DF2": 0.89, "optB88-vdW": 0.89}, {"member": "ethanedithiol [1,2-ethanedithiol]", "note": "ethanedithiol → C₂H₅S₂* + H*, by S–H scission. A path with no barrier was found. In r²SCAN+rVV10 that rate is 10^4.4 s⁻¹. Even unreacted, the molecule stays bound for over a second.", "r²SCAN+rVV10": 0.9, "rev-vdW-DF2": 0.9, "optB88-vdW": 0.9}, {"member": "hexyne [3-hexyne]", "note": "hexyne → C₆H₉* + H*, by C–H scission. In r²SCAN+rVV10 that rate is 10^4.4 s⁻¹. By r²SCAN+rVV10 at 250 °C its H could return within a second, so its rate holds only if that H is carried off. Even unreacted, the molecule stays bound for over a second.", "r²SCAN+rVV10": 0.9, "rev-vdW-DF2": 0.9, "optB88-vdW": 0.9}, {"member": "iPrOH [isopropanol]", "note": "iPrOH → OiPr* + H*, by O–H scission. In r²SCAN+rVV10 that rate is 10^4.4 s⁻¹.", "r²SCAN+rVV10": 0.89, "rev-vdW-DF2": 0.96, "optB88-vdW": 0.97}, {"member": "imidazole", "note": "imidazole → C₃H₃N₂* + H*, by C–H scission. Another proposed path, which might be lower, came to nothing in DFT. In r²SCAN+rVV10 that rate is 10^4.4 s⁻¹. Even unreacted, the molecule stays bound for over a second.", "r²SCAN+rVV10": 0.89, "rev-vdW-DF2": 0.89, "optB88-vdW": 0.89}, {"member": "nPrCOOH [butanoic acid]", "note": "nPrCOOH → C₄H₇O₂* + H*, by C–H scission. In r²SCAN+rVV10 that rate is 10^4.4 s⁻¹.", "r²SCAN+rVV10": 0.9, "rev-vdW-DF2": 0.9, "optB88-vdW": 0.9}, {"member": "phenol", "note": "phenol → OPh* + H*, by O–H scission. In r²SCAN+rVV10 that rate is 10^4.4 s⁻¹. Even unreacted, the molecule stays bound for over a second.", "r²SCAN+rVV10": 0.9, "rev-vdW-DF2": 0.9, "optB88-vdW": 0.9}, {"member": "pyridine", "note": "pyridine → C₅H₄N* + H*, by C–H scission. In r²SCAN+rVV10 that rate is 10^4.4 s⁻¹. By r²SCAN+rVV10 at 250 °C its H could return within a second, so its rate holds only if that H is carried off. Even unreacted, the molecule stays bound for over a second.", "r²SCAN+rVV10": 0.9, "rev-vdW-DF2": 0.9, "optB88-vdW": 0.9}, {"member": "tBuCOOH [pivalic acid]", "note": "tBuCOOH → O₂CtBu* + H*, by O–H scission. In r²SCAN+rVV10 that rate is 10^4.4 s⁻¹.", "r²SCAN+rVV10": 0.9, "rev-vdW-DF2": 0.9, "optB88-vdW": 0.9}, {"member": "thiophene", "note": "thiophene → C₄H₄S*, with its ring open. In r²SCAN+rVV10 that rate is 10^4.4 s⁻¹. Even unreacted, the molecule stays bound for over a second.", "r²SCAN+rVV10": 0.9, "rev-vdW-DF2": 0.9, "optB88-vdW": 0.9}, {"member": "toluidine [p-toluidine]", "note": "toluidine → C₇H₈N* + H*, by C–H scission. In r²SCAN+rVV10 that rate is 10^4.3 s⁻¹. By r²SCAN+rVV10 at 250 °C its H could return within a second, so its rate holds only if that H is carried off. Even unreacted, the molecule stays bound for over a second.", "r²SCAN+rVV10": 0.9, "rev-vdW-DF2": 0.9, "optB88-vdW": 0.9}, {"member": "triazole [1,2,4-triazole]", "note": "triazole → C₂H₂N₃* + H*, by C–H scission. In r²SCAN+rVV10 that rate is 10^4.4 s⁻¹.", "r²SCAN+rVV10": 0.89, "rev-vdW-DF2": 0.89, "optB88-vdW": 0.89}]}]}